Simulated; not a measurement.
{"formula": "Sr2ZrGeO6", "space_group": "Fm-3m", "property": "effective masses", "method": {"name": "r²SCAN without spin–orbit coupling or phonons, as the bare bands' conductivity masses, averaged over each edge's carriers at 300 K", "program": "The DFT code and BoltzTraP2 26.3.1", "known_error": "In our tests against HSE06 with spin–orbit coupling, r²SCAN's mean masses were 8% off for the electrons of 12 semiconductors and 13% off for the holes of nine, which were mostly too light."}, "notes": ["The distance to the next band is the least at one k-point, among the states within 0.1 eV of the edge.", "The remaining notes are on the crystal's structure and ground state.", "The gap in r²SCAN is typically 20 to 30% too narrow, by our tests."], "values": {"electron_mass_mₑ": 1.2, "electron_density_of_states_mass_mₑ": 2.5, "effective_density_of_conduction_states_at_300_K_per_cm3": 1e+20, "conduction_bottom_at": "Γ", "distance_to_the_next_conduction_band_eV": 0.0, "hole_mass_mₑ": 1.9, "hole_density_of_states_mass_mₑ": 5.4, "effective_density_of_valence_states_at_300_K_per_cm3": 3.1e+20, "valence_top_at": "Γ", "distance_to_the_next_valence_band_eV": 0.0}, "structure": {"cell": {"a": 7.925}, "sites": [["Sr", "8c", 0.25, 0.25, 0.25], ["Zr", "4a", 0, 0, 0], ["Ge", "4b", 0.5, 0.5, 0.5], ["O", "24e", 0.2611, 0, 0]], "relaxed_in": "r²SCAN", "starting_structure": "a calculated one from the Materials Project"}, "ground_state": {"method": "r²SCAN", "program": "dft", "energy_above_hull_meV_per_atom": 5, "magnetic_order": "none"}, "notes_on_the_results": {"notes": ["Three bands meet at the conduction bottom.", "Three bands meet at the valence top."]}, "run_times": {"this_property": ["r²SCAN single point with band energies, 3 runs (10 atoms, 4×4×4 k-mesh): from 12 s (bands at 22 k-points) to 12 s (bands at 172 k-points) on 4 vCPUs (AMD EPYC), summing to 36 s.", "r²SCAN single point with band energies, 2 runs (10 atoms, 4×4×4 k-mesh, bands at 320 k-points): 6 to 29 s each on 16 vCPUs.", "BoltzTraP2, band interpolation and Boltzmann transport (10 atoms, 6 bands, 288 irreducible k-points): 7 s on 4 vCPUs (Intel Xeon).", "Together these used 12 vCPU-minutes."]}}